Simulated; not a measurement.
{"formula": "C2H8N10", "space_group": "P2_1/c", "property": "band gap", "method": {"name": "HSE06, without phonons or spin–orbit coupling, but for the values that name the coupling", "program": "dft", "known_error": "In our tests on crystals of molecules or rare-gas atoms, HSE06's gap was 2 to 4.6 eV narrower than our G₀W₀'s and 3.8 narrower than one measured band gap, though 0.3 above one edge of absorption."}, "notes": ["Coordinates of k are in the reciprocal axes of the conventional cell."], "values": {"band_gap_eV": 5.52, "gap_type": "indirect", "valence_top_at": "Γ", "conduction_bottom_at": "zone-boundary point k = (0.5, 0, 0)", "least_direct_gap_eV": 5.75, "least_direct_gap_at": "zone-boundary point k = (0, 0, 0.5)", "band_gap_with_spin_orbit_eV": 5.52}, "structure": {"cell": {"a": 3.486, "b": 20.474, "c": 10.051, "beta": 95.55}, "sites": [["C", "4e", 0.1761, 0.0225, 0.306], ["C", "4e", 0.316, 0.1275, 0.3988], ["H", "4e", 0.0541, 0.149, 0.2115], ["H", "4e", -0.0657, 0.567, 0.7596], ["H", "4e", 0.0706, 0.0422, 0.5746], ["H", "4e", 0.2901, 0.2136, 0.2969], ["H", "4e", 0.2775, -0.006, 0.1193], ["H", "4e", 0.4227, 0.0726, 0.1604], ["H", "4e", 0.5595, 0.1262, 0.5894], ["H", "4e", 0.5381, 0.2039, 0.5167], ["N", "4e", 0.0315, 0.5359, 0.8336], ["N", "4e", 0.2303, 0.064, 0.4079], ["N", "4e", 0.2354, 0.1647, 0.2904], ["N", "4e", 0.2636, 0.0333, 0.1805], ["N", "4e", 0.2694, 0.6447, 0.4692], ["N", "4e", 0.3607, 0.6024, 0.5661], ["N", "4e", 0.4825, 0.1552, 0.5099], ["N", "4e", 0.4546, 0.1967, 0.8644], ["N", "4e", 0.3842, 0.7028, 0.5123], ["N", "4e", 0.5321, 0.6346, 0.6689]], "relaxed_in": "r²SCAN+rVV10", "starting_structure": "a measured one from the Crystallography Open Database"}, "ground_state": {"method": "r²SCAN+rVV10", "program": "dft", "energy_above_hull_meV_per_atom": 122, "band_gap_eV": 4.44, "magnetic_order": "none"}, "notes_on_the_results": {"notes": ["Spin–orbit coupling doesn't change the gap in r²SCAN on this structure, and so is taken not to change HSE06's."]}, "run_times": {"this_property": ["HSE06 single point with band energies (80 atoms, 10 k-points, bands at 7 k-points): 45 s on 32 vCPUs (Intel Xeon).", "r²SCAN single point, 2 runs (80 atoms): 17 s (54 k-points) and 21 s (16 k-points) on 16 vCPUs.", "r²SCAN single point with band energies, 2 runs (80 atoms, 16 k-points): 17 s (bands at 59 k-points) and 21 s (bands at 26 k-points) on 16 vCPUs.", "r²SCAN+SOC single point with band energies (80 atoms, 16 k-points, with a search for the band edges over many further k-points): 40 s on 16 vCPUs (Intel Xeon).", "Together these used 55 vCPU-minutes.", "Of these, the runs added for a study of the band edges with spin–orbit coupling (methods run: r²SCAN, r²SCAN+SOC) used 31 vCPU-minutes.", "A calculation may also rest on runs that weren't added for it."]}}